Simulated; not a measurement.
{"formula": "InTiTe2", "space_group": "P-3m1", "property": "magnetic ground state among collinear orders", "method": {"name": "r²SCAN+rVV10", "program": "dft", "known_error": "On metals with no moment on V to Ni or in an f shell in our tests, it told rightly whether a magnet has a net moment or is an antiferromagnet in 4 of 7, gave moments to 7 of 18 that have no magnetic order, and made weak magnets' moments several times too large. Its competing phases and elements may have used any of our builds. Put on one zero, their energies agreed within 0.13 meV per atom in nine of ten, but about one magnetic run in fifty ended in another state."}, "notes": ["The moments are spins alone, and a site's is that within a sphere whose radius is about 0.4 of its atom's shortest bond.", "The values with spin–orbit coupling rest on a further run, with no atom moved and the spins started along c. All the others leave it out.", "The polarisation is averaged over about 0.1 eV.", "r²SCAN+rVV10 can give a metal moments that are too large, or that the real one lacks, and can choose the wrong order."], "caution": "Some of these results are doubtful; see the notes after them.", "structure": {"cell": {"a": 3.925, "c": 8.34}, "sites": [["In", "1a", 0, 0, 0], ["Ti", "1b", 0, 0, 0.5], ["Te", "2d", "1/3", "2/3", 0.3016]], "relaxed_in": "r²SCAN+rVV10", "starting_structure": "a calculated one from the Alexandria database"}, "values": {"magnetic_order": "ferromagnetic", "kind_of_order_is_decided_in_this_method": false, "net_moment_μB_per_formula_unit": 0.8, "magnetisation_T": 0.084, "site_moments_μB": {"Ti": 0.74, "Te": -0.06}, "spin_polarisation_at_fermi_level_percent": 47, "with_spin_orbit": {"sizes_of_spin_moments_μB": {"Ti": 0.75}, "net_spin_moment_μB_per_formula_unit": 0.8}, "without_it_on_the_same_k_points": {"sizes_of_spin_moments_μB": {"Ti": 0.74}, "net_spin_moment_μB_per_formula_unit": 0.79}, "list_of_orders": [{"order": "parallel spins", "energy_meV_per_magnetic_atom": 0}, {"order": "spins opposed in none of the Ti–Ti pairs at 3.92 Å, none at 6.79 Å and all at 8.34 Å", "energy_meV_per_magnetic_atom": 1.8}, {"order": "spins opposed in 1/3 of the Ti–Ti pairs at 3.92 Å, 2/3 at 6.79 Å and all at 8.34 Å (0.6 μB on Ti)", "energy_meV_per_magnetic_atom": 29}, {"order": "spins opposed in 2/3 of the Ti–Ti pairs at 3.92 Å, 2/3 at 6.79 Å and all at 8.34 Å (0.5 μB on Ti)", "energy_meV_per_magnetic_atom": 30}]}, "ground_state": {"method": "r²SCAN+rVV10", "program": "dft", "energy_above_hull_meV_per_atom": 80}, "notes_on_the_results": {"notes": ["By their coarse meshes of k-points, the list's energies can be several meV off.", "The magnetic order is undecided, since the lowest states are too close to rank with confidence. One of them has opposed spins and no net moment, and the values are for another.", "This is the lowest state found from seven collinear starts. The list's distances and energies, per Ti, are from rougher runs with fewer k-points, on the structure relaxed from parallel spins. With the two compared states relaxed and with the full k-points, the best other state lies 2.5 meV per Ti higher. The list leaves out further states, from +30 up."]}}